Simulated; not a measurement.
{"formula": "Ga2BiP", "space_group": "I-42d", "property": "spin–orbit splittings at the band edges", "method": {"name": "r²SCAN with spin–orbit coupling", "program": "dft", "known_error": "In our tests on 11 semiconductors with no atom heavier than tellurium, r²SCAN's split-off energies were typically 5% under the measured ones (in Carrier and Wei, arXiv:cond-mat/0403409), while its gaps are usually too narrow, and its spin splittings have had only one test against measurement (Sakano et al., arXiv:1205.3005)."}, "notes": ["The bands, and so the gap, were made self-consistent with spin–orbit coupling, with no atom moved.", "The remaining notes are on the crystal's structure and ground state.", "Without spin–orbit coupling, the gap in r²SCAN+rVV10 of a compound of Pb, Bi or Po can be far wider than the real one, as it is in PbTe and Bi₂Te₃.", "With spin–orbit coupling a gap in r²SCAN+rVV10 is usually too narrow, so it needn't be nearer the real one than the gap without."], "values": {"r²SCAN_gap_without_the_coupling_eV": 0.24, "r²SCAN_gap_with_the_coupling_eV": 0.0}, "structure": {"cell": {"a": 5.877, "c": 11.577}, "sites": [["Ga", "8d", 0.298, 0.25, 0.125], ["Bi", "4a", 0, 0, 0], ["P", "4b", 0, 0, 0.5]], "relaxed_in": "r²SCAN+rVV10", "starting_structure": "a calculated one from the Alexandria database"}, "ground_state": {"method": "r²SCAN+rVV10", "program": "dft", "energy_above_hull_meV_per_atom": 57, "magnetic_order": "none"}, "notes_on_the_results": {"notes": ["With the coupling any gap is under 0.05 eV in this functional, so there are no band edges to tell of.", "HSE06 with the coupling keeps a gap, of 0.26 eV."]}, "run_times": {"this_property": ["r²SCAN single point, 2 runs (8 atoms): 5 s (75 k-points) and 9 s (200 k-points) on 4 vCPUs (Intel Xeon 6975P-C).", "r²SCAN single point with band energies, 3 runs (8 atoms, 147 k-points): from 6 s (bands at 3 k-points) to 24 s (bands at 70 k-points) on 4 vCPUs, summing to 39 s.", "r²SCAN+SOC single point with band energies (8 atoms, 75 k-points, with a search for the band edges over many further k-points): 18 s on 16 vCPUs (AMD EPYC).", "Together these used 8.3 vCPU-minutes."]}}